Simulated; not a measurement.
{"material": "amorphous Si₆₉Al₃₁ oxynitride with 65% N", "nominal_atomic_percent": {"Al": 12.96, "N": 37.83, "O": 20.37, "Si": 28.84}, "how_its_cells_were_made": "The learned potential PET-MAD-S 1.6 cooled 6 melts of about 100 atoms (starting temperature 3700 to 4300 K) at 81 to 94 K/ps, with its pressure corrected to DFT's, to 45% of their starting temperature, and then to 300 K in a few ps. VASP, in r²SCAN+rVV10 without spin, then relaxed each glass's atoms and volume at 0 K. Springs kept the hot anions from pairing. So fast a quench leaves more disorder than a real glass has, and the composition may really crystallise or unmix.", "cell": "Number 2 of 6. One cell's values scatter about the glass's.", "atoms_in_the_cell": {"Al": 13, "N": 39, "O": 21, "Si": 30}, "structure": {"method": "A learned potential's quench, last relaxed in r²SCAN+rVV10 by our DFT code.", "cubic_cell_side_angstrom": 10.541, "positions_angstrom": {"Al": [[7.64, 1.57, 0.79], [10.25, 7.2, 2.1], [3.12, 9.62, 0.64], [3.18, 0.87, 6.17], [5.99, 4.3, 3.84], [8.66, 8.48, 4.37], [2.7, 7.21, 2.81], [1.13, 5.4, 7.55], [5.89, 9.92, 10.34], [0.34, 1.71, 4.5], [7.88, 9.78, 8.76], [1.77, 3.71, 6.02], [9.19, 7.56, 7.62]], "N": [[7.23, 3.35, 0.34], [5.16, 8.35, 5.94], [9.66, 7.27, 5.59], [8.56, 4.17, 6.05], [2.0, 0.36, 0.08], [6.65, 4.19, 8.12], [0.8, 0.34, 3.28], [6.3, 5.22, 2.33], [8.65, 0.9, 2.34], [6.34, 8.1, 0.26], [5.67, 5.52, 5.19], [4.43, 0.57, 0.07], [10.16, 10.06, 0.65], [1.14, 8.91, 8.93], [5.4, 6.91, 8.45], [0.12, 0.95, 8.76], [7.06, 7.62, 3.85], [2.82, 0.68, 7.98], [6.19, 1.07, 1.88], [3.02, 9.93, 4.97], [3.51, 1.25, 2.86], [2.09, 2.19, 5.08], [0.5, 7.36, 0.44], [3.93, 4.05, 3.77], [7.08, 2.75, 4.12], [8.39, 5.35, 3.98], [4.61, 1.9, 5.48], [8.56, 6.74, 1.53], [8.86, 3.04, 8.56], [4.6, 3.32, 1.33], [0.98, 3.57, 7.62], [7.73, 5.84, 9.62], [0.99, 6.88, 3.37], [7.68, 6.68, 6.95], [2.16, 6.26, 8.85], [8.84, 8.32, 9.48], [3.84, 7.06, 4.32], [3.68, 8.16, 10.22], [9.94, 1.65, 6.25]], "O": [[2.83, 9.09, 2.34], [0.8, 5.31, 5.72], [9.6, 8.76, 2.84], [5.16, 5.5, 0.0], [10.29, 6.26, 8.39], [7.42, 0.34, 10.04], [6.06, 9.54, 8.42], [1.89, 7.6, 5.91], [0.73, 10.0, 6.56], [6.66, 0.33, 4.53], [2.56, 2.79, 9.95], [3.47, 8.53, 7.6], [0.14, 2.28, 0.57], [0.58, 4.68, 10.43], [8.82, 9.58, 7.32], [9.1, 10.07, 4.89], [1.97, 3.65, 1.85], [3.28, 5.91, 1.82], [9.96, 3.03, 3.82], [3.15, 4.82, 6.25], [7.07, 1.85, 6.76]], "Si": [[5.7, 7.22, 4.78], [7.88, 7.25, 0.05], [1.35, 3.35, 0.39], [6.74, 5.89, 8.15], [7.76, 3.27, 7.24], [3.57, 2.37, 4.2], [3.42, 4.34, 2.09], [7.82, 4.1, 9.49], [2.57, 7.89, 8.9], [9.72, 10.52, 6.28], [8.48, 5.87, 5.67], [0.41, 0.82, 10.45], [8.64, 3.69, 4.41], [3.36, 8.36, 5.58], [7.23, 1.11, 3.2], [1.27, 10.4, 8.06], [2.46, 10.41, 3.41], [7.54, 6.28, 2.78], [10.43, 8.71, 10.16], [0.72, 6.82, 5.03], [4.63, 1.59, 1.56], [0.75, 6.16, 9.83], [6.26, 1.67, 5.38], [5.08, 7.09, 10.16], [3.05, 1.23, 9.63], [9.96, 10.33, 2.37], [4.0, 5.37, 5.02], [5.19, 8.35, 7.61], [10.32, 2.42, 7.8], [5.93, 4.36, 0.92]]}}, "density": {"method": "The volume that VASP's r²SCAN+rVV10 gave after the learned potential's quench.", "known_error": "It was 4% from the measured density (root mean square) in 45 oxide glasses and dense films.", "g_per_cm3": 2.94}, "thermal_conductivity": {"method": "Calculated by the harmonic theory of Allen and Feldman, in r²SCAN+rVV10 without spin, by our plane-wave PAW DFT code. That relaxed the cell's atoms again at its volume, to 0.003 eV/Å, and found its force constants by perturbation theory, at 500 eV and Γ. They were interpolated to 4×4×4 wavevectors, with the long-ranged forces of the Born charges. A mode's diffusivity sums its couplings to the others by the heat flux, and we gave that sum's delta function a Gaussian's standard deviation of 1.7 meV, which is four spacings of the lower half of the modes. The modes have Bose–Einstein statistics, and the structure is frozen at every temperature. Anharmonicity, the long free paths of sound waves, any electrons' heat and a film's interfaces are left out.", "known_error": "It usually reads low, and it failed its check on films. For about 55 bulk oxide glasses at room temperature, it gave a median 0.8 of the measured value, and 0.65 to 1.1 for eight in ten. About a quarter of those were measured as diffusivities, which we multiplied by our own heat capacities. For 19 oxide and nitride films the median was 0.8 too, but that range was 0.5 to 1.6, and it predicted the changes between one laboratory's films no better than assuming none. In–Zn and In–Ga–Zn oxides read 0.45 to 0.75, and no oxide of Hf or Zr could be checked. Other temperatures are nearly unchecked, and the cold values can be much lower still, as Si₃N₄'s was at 100 K.", "cautions": ["Some of these results are doubtful; see the notes after them."], "at_300_k_w_per_m_k": 1.25, "along_x_y_and_z_at_300_k_w_per_m_k": [1.19, 1.26, 1.29], "by_temperature_w_per_m_k": {"100 K": 0.467, "150 K": 0.747, "200 K": 0.963, "250 K": 1.12, "300 K": 1.25, "400 K": 1.41, "500 K": 1.51, "600 K": 1.58}, "notes_on_the_results": {"cautions": ["In this cell, halving or doubling the Gaussian changes the value at 100 K by 12%."]}}, "dielectric_response": {"method": "Perturbation theory in r²SCAN+rVV10 by our DFT code, on a shifted 2×2×2 mesh, with the ions' part from the harmonic modes at Γ. One soft mode can dominate that part in a cell.", "known_error": "These weren't themselves checked against measurements. In 356 oxide cells both constants were a median 2% above those of a method in VASP, whose static constant erred by about 25% against measured oxides. That one was 1.6 to 1.8 times too high for five of nine films with much La or Zr, and only 0.4 to 0.6 of the four highest measured constants, those of Nb₂O₅, SrTa₂O₆, LaLuO₃ and a bismuth borate.", "electronic_dielectric_constant": 3.52, "static_dielectric_constant": 7.99, "mean_born_charges_e": {"Al": 2.8, "N": -2.32, "O": -1.94, "Si": 3.17}}, "run_times": ["r²SCAN+rVV10 relaxation, perturbation theory with a field and Allen–Feldman sums in our DFT code (103 atoms): 365 s on 16 vCPUs (AMD EPYC)."]}